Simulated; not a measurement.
{"formula": "BaNb2O6", "space_group": "C2/m", "property": "phonon spectrum", "method": {"name": "harmonic phonons by finite displacements in r²SCAN", "program": "The DFT code for the forces and phonopy 4.13 for the interpolation, with our own scripts for the force constants and sums", "known_error": "In our tests of r²SCAN on insulators without moments, the highest optical frequency at Γ, without any longitudinal shift, was typically 1.3% from the measured one (91 crystals) and the entropy at 298 K 1.2% (62), with nine in ten within about 6 and 4%, but one soft polar mode was 30% too low."}, "notes": ["The force constants are from frozen waves at 6 distinct wavevectors, on a superlattice that is at least 7 Å across.", "The LO–TO splitting is from Born charges and ε∞ found by perturbation theory with r²SCAN.", "The optical frequencies at Γ are without the shift of the longitudinal modes.", "The sums over the modes are given whether or not the crystal survives to each temperature, and leave out anharmonicity and thermal expansion.", "An instability between the calculated wavevectors could be missed, as could a weak one to a uniform strain.", "The Debye temperature is that of a Debye spectrum with the same mean frequency, and can lie far from the usual one, which rests on the sound waves.", "The dispersion's lines are in the reciprocal axes of the conventional cell, and run from Γ up to the wave that doubles the primitive cell. A point with * is interpolated, which is least sure for the lowest branches, and can make a real mode imaginary. At ζ = 0 the longitudinal modes have their shift for that direction. On a superlattice under 10 Å across, a low mode with * can be off by half or more, as one was in our test of HfVGe. Here the interpolation may well make the lowest modes too soft.", "Wavevectors q are in the reciprocal axes of the conventional cell.", "The remaining notes are on the crystal's structure and ground state.", "In a wide-gap oxide of Ti, V, Nb, Ta, Mo or W, the gap in r²SCAN is typically 0 to 15% below the measured edge of absorption, by our tests."], "caution": "Some of these results are doubtful; see the notes after them.", "values": {"has_imaginary_modes": false, "highest_frequency_cm-1": 882, "optical_frequencies_at_gamma_cm-1": [85, 89, 122, 125, 160, 178, 199, 201, 236, 268, 282, 295, 307, 310, 368, 452, 467, 487, 499, 611, 670, 733, 804, 850], "highest_longitudinal_frequency_at_gamma_cm-1": 882, "frequencies_at_zone_boundary_cm-1": {"q = (1/2, 1/2, 0)": [21, 70, 92, 142, 145, 161, 166, 175, 192, 203, 230, 244, 266, 329, 336, 359, 372, 383, 418, 419, 480, 631, 674, 700, 743, 831, 843], "q = (1/2, 1/2, 1/2)": [24, 83, 118, 120, 139, 155, 172, 175, 200, 207, 225, 253, 262, 326, 343, 354, 380, 384, 405, 436, 473, 643, 666, 706, 731, 828, 847], "q = (1, 0, 0)": [30, 64, 71, 79, 89, 131, 138, 169, 185, 194, 230, 230, 242, 285, 290, 295, 326, 428, 449, 463, 478, 495, 612, 714, 758, 849, 863], "q = (1, 0, 1/2)": [53, 54, 79, 89, 95, 126, 129, 168, 178, 199, 231, 243, 247, 284, 288, 298, 328, 420, 448, 462, 481, 498, 612, 742, 785, 795, 866], "q = (0, 0, 1/2)": [55, 65, 65, 66, 89, 125, 127, 158, 175, 188, 237, 238, 266, 288, 300, 301, 303, 374, 453, 466, 484, 548, 611, 717, 725, 853, 879]}, "dispersion_cm-1": {"(ζ, 0, 0)": {"ζ = 0": [0, 0, 0, 85, 109, 122, 125, 160, 178, 199, 221, 236, 268, 282, 307, 310, 366, 368, 452, 467, 487, 500, 611, 733, 804, 850, 857], "ζ = 1/2*": [43, 54, 75, 81, 103, 109, 128, 167, 174, 193, 224, 239, 256, 286, 287, 300, 347, 404, 451, 467, 484, 490, 612, 729, 778, 843, 868], "ζ = 1": [30, 64, 71, 79, 89, 131, 138, 169, 185, 194, 230, 230, 242, 285, 290, 295, 326, 428, 449, 463, 478, 495, 612, 714, 758, 849, 863]}, "(0, ζ, 0)": {"ζ = 0": [0, 0, 0, 85, 89, 122, 125, 160, 178, 199, 201, 264, 268, 295, 307, 310, 344, 368, 467, 487, 499, 611, 670, 731, 733, 804, 850], "ζ = 1/2*": [23, 71, 121, 122, 141, 150, 165, 172, 202, 212, 228, 238, 270, 318, 344, 354, 381, 386, 409, 425, 480, 633, 673, 700, 744, 826, 845], "ζ = 1": [30, 64, 71, 79, 89, 131, 138, 169, 185, 194, 230, 230, 242, 285, 290, 295, 326, 428, 449, 463, 478, 495, 612, 714, 758, 849, 863]}, "(0, 0, ζ)": {"ζ = 0": [0, 0, 0, 85, 89, 125, 144, 160, 178, 199, 219, 236, 268, 282, 300, 307, 310, 373, 452, 467, 487, 545, 611, 710, 733, 850, 882], "ζ = 1/4*": [32, 36, 57, 78, 84, 125, 138, 159, 176, 191, 229, 237, 267, 284, 300, 303, 307, 373, 452, 467, 485, 547, 611, 713, 730, 852, 880], "ζ = 1/2": [55, 65, 65, 66, 89, 125, 127, 158, 175, 188, 237, 238, 266, 288, 300, 301, 303, 374, 453, 466, 484, 548, 611, 717, 725, 853, 879]}}, "density_of_states": {"bin_width_cm-1": 50, "percent_of_modes": [4, 9, 9, 13, 10, 7, 7, 7, 5, 6, 1, 1, 3, 2, 6, 1, 4, 3]}, "mean_frequency_cm-1": 350, "mean_frequency_by_element_cm-1": {"Ba": 91, "Nb": 256, "O": 424}, "debye_temperature_of_the_mean_frequency_K": 671, "widest_gap_cm-1": 0, "zero_point_energy_meV_per_atom": 65.0, "vibrational_free_energy_meV_per_atom": {"50 K": 65, "100 K": 62, "200 K": 51, "298 K": 32, "600 K": -63, "1000 K": -244}, "vibrational_entropy_J_per_K_mol_atoms": {"50 K": 2.3, "100 K": 6.7, "200 K": 15.2, "298 K": 22.2, "600 K": 37.1, "1000 K": 49.2}, "isochoric_heat_capacity_J_per_K_mol_atoms": {"50 K": 3.9, "100 K": 9.1, "200 K": 15.7, "298 K": 19.2, "600 K": 23.0, "1000 K": 24.2}, "isochoric_specific_heat_at_298_K_J_per_g_K": 0.412, "mean_on_site_force_constant_N_per_m": {"Ba": 95, "Nb": 554, "O": 219}, "rms_displacement_along_one_axis_at_298_K_Å": null, "rms_displacement_along_one_axis_at_0_K_Å": null, "rms_displacement_by_axis_at_298_K_Å": null}, "structure": {"cell": {"a": 9.911, "b": 3.91, "c": 7.852, "beta": 111.84}, "sites": [["Ba", "2a", 0, 0, 0], ["Nb", "4i", 0.1745, 0, 0.6141], ["O", "4i", 0.0081, 0, 0.6655], ["O", "4i", 0.3022, 0, 0.4371], ["O", "4i", 0.3103, 0, 0.8448]], "relaxed_in": "r²SCAN", "starting_structure": "a calculated one from the Alexandria database"}, "ground_state": {"method": "r²SCAN", "program": "dft", "energy_above_hull_meV_per_atom": 37, "magnetic_order": "none"}, "notes_on_the_results": {"notes": ["No mode is imaginary at the wavevectors that were calculated. Between them the interpolation dips to 10i cm⁻¹ in a few modes, which is probably its own error.", "The zone's boundary is listed only where a wave doubles the cell. The softest mode there has 83% of its kinetic energy on Ba and 13% on O, and moves the atoms mostly along a. Ba moves furthest.", "The spectrum has no gap wider than 6 cm⁻¹.", "The displacements are unsettled and may be far off, and the sums at 50 to 200 K are less sure than the rest, since they rest on the longest waves, which the interpolation makes too soft.", "The remaining notes are on the crystal's structure and ground state.", "The crystal lies 37 meV per atom above another structure of this formula, a measured one (COD 1534920) in space group P2_1/c."]}, "run_times": {"this_property": ["r²SCAN single point, 81 runs: from 14 s (9 atoms, 120 k-points) to 63 s (18 atoms, 60 k-points) on 4 vCPUs (Intel Xeon), summing to 48 min.", "r²SCAN DFPT permittivity and Born charges with their ground state (9 atoms, 72 k-points, further k-points of its own for the field's response): 7 s on 16 vCPUs (AMD EPYC).", "phonopy, phonon spectrum and thermal properties from given force constants (9 atoms): 4 s on 4 vCPUs (AMD EPYC).", "phonopy, phonon density of states from given force constants (9 atoms): 3 s on 4 vCPUs (AMD EPYC).", "phonopy, phonon dispersion from given force constants (9 atoms): 2 s on 4 vCPUs (AMD EPYC).", "Together these used 3.3 vCPU-hours."]}}